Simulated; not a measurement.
{"formula": "IrPd8Pt2", "space_group": "C2/m", "property": "orbital make-up of the electronic states", "method": {"name": "r²SCAN, with Löwdin's projections of the states", "program": "our DFT code", "known_error": "In our tests on 61 crystals, our DFT code and VASP agreed within 0.05 eV on a centre and 1 point on a share nine times in ten, but another choice of orbitals often changes a share by 10 to 60% of itself, and typically moves a centre by 0.1 eV, or by 0.3 for an early metal's d and 0.7 for a metal's p."}, "notes": ["Our DFT code projects the states on free atoms' orbitals, made orthogonal by Löwdin's method, and our own script averages over energy, so counts and shares are approximate.", "A shell's centre is the mean energy of the middle 80% of its filled states, over all its element's atoms, and its marks are the means around their 10% and 90% points. Its count includes its share of the bonds, so a formally empty shell has one too.", "Energies are from the Fermi level, and states are counted down to −12 eV. A shell may have gaps between its marks, so its centre is a mean and needn't be a level. Weight in a distant band can pull a mark far out, and the centre too.", "Densities of states are of both spins, and are converged to about 5%, except beside narrow peaks and in dips. Those at the Fermi level are averaged over about 0.1 eV, so beside a steep edge they take in its tail.", "The rest of the states lies in shells that aren't named, such as most elements' outer s, or in no orbital, as between the atoms. Most metals' empty p shells aren't projected on, so their neighbours' counts and shares take in part of that weight.", "These states are calculated without spin–orbit coupling, which would split Ir 5d and Pt 5d.", "The remaining notes are on the crystal's structure and ground state.", "The magnetic orders were compared without spin–orbit coupling, which is strong on Ir, and can change which is lowest.", "r²SCAN can give a metal moments that are too large, or that the real one lacks, and can choose the wrong order."], "values": {"filled_shells": {"Ir 5d": {"electrons_per_atom": 7.8, "centre_eV": -2.91, "lower_mark_eV": -5.3, "upper_mark_eV": -0.4}, "Pd 4d": {"electrons_per_atom": 9.2, "centre_eV": -2.82, "lower_mark_eV": -5.1, "upper_mark_eV": -0.6}, "Pt 5d": {"electrons_per_atom": 8.9, "centre_eV": -3.05, "lower_mark_eV": -5.3, "upper_mark_eV": -0.6}}, "states_at_the_fermi_level_per_eV_per_atom": 1.35, "mean_states_per_eV_per_atom_in_ranges_from_the_fermi_level": {"−1.5 to 0 eV": 1.55, "−0.3 to 0 eV": 1.63, "0 to 0.3 eV": 1.16, "0 to 1.5 eV": 0.56}, "shares_at_the_fermi_level_percent": {"Pd 4d": 61, "Pt 5d": 19, "Ir 5d": 15, "the rest": 6}, "states_at_the_fermi_level_per_eV_per_atom_of_its_element": {"Ir 5d": 2.19, "Pd 4d": 1.13, "Pt 5d": 1.4}}, "structure": {"cell": {"a": 14.118, "b": 3.893, "c": 6.18, "beta": 105.07}, "sites": [["Ir", "2a", 0, 0, 0], ["Pd", "4i", 0.0897, 0, 0.4501], ["Pd", "4i", 0.1806, 0, 0.907], ["Pd", "4i", 0.3653, 0, 0.8218], ["Pd", "4i", 0.4549, 0, 0.269], ["Pt", "4i", 0.2729, 0, 0.3656]], "relaxed_in": "r²SCAN", "starting_structure": "a calculated one from the Alexandria database"}, "ground_state": {"method": "r²SCAN", "program": "our DFT code", "energy_above_hull_meV_per_atom": 58, "magnetic_order": "ferromagnetic"}, "notes_on_the_results": {"notes": ["Within 1.5 eV of the Fermi level the density of states, per eV and atom and averaged over about 0.1 eV, is highest (1.78) at −0.30 eV. Within 1.5 eV of the Fermi level it is lowest (0.23) at the upper end of that range.", "The remaining notes are on the crystal's structure and ground state.", "Spin–orbit coupling takes the ground state's largest spin moment from 0.96 to 0.41 μB."]}, "run_times": {"this_property": ["Our DFT code, r²SCAN single point with density of states, 2 runs (11 atoms, 3,564-point k-mesh for the density of states, spin-polarised): 9.2 min (600 k-points) and 14 min (1,764 k-points) on 16 vCPUs (Intel Xeon)."]}}